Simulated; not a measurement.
{"formula": "Co2Zn2Ge", "space_group": "P4/mbm", "property": "altermagnetism and spin splitting", "method": {"name": "r²SCAN", "program": "dft", "known_error": "Its classing of a given order agreed with a second analysis for all 137 antiferromagnets in our tests, so it is as sure as the calculated order and structure."}, "notes": ["The remaining notes are on the crystal's structure and ground state.", "r²SCAN puts the magnetic metals Cr, Fe and Co too low in energy beside many of their compounds, so one that has been made can seem unstable, most of all where that element is among its competing phases.", "r²SCAN can give a metal moments that are too large, or that the real one lacks, and can choose the wrong order."], "structure": {"cell": {"a": 5.846, "c": 3.865}, "sites": [["Co", "4g", 0.1411, 0.6411, 0], ["Zn", "4h", 0.3426, 0.8426, 0.5], ["Ge", "2a", 0, 0, 0]], "relaxed_in": "r²SCAN", "starting_structure": "a calculated one from the Alexandria database"}, "values": {"is_altermagnet": false, "largest_spin_moment_within_a_sphere_μB": 1.1, "best_other_order_less_best_altermagnet_meV_per_magnetic_atom": -45}, "ground_state": {"method": "r²SCAN", "program": "dft", "energy_above_hull_meV_per_atom": 134, "magnetic_order": "antiferromagnetic"}, "notes_on_the_results": {"notes": ["In the calculated order, spins are parallel out to 2.33 Å, and opposed in all of the Co–Co pairs at 3.19 Å and in all at 3.86 Å. The real crystal's pattern can be another.", "It isn't an altermagnet, since a translation takes one spin's atoms to the other's, which makes the two spins' bands the same at every k-point. Of the orders that were searched, the best altermagnet lies 45 meV per Co higher. That compares the best order of each sort on the structure and k-points of the search's rougher runs, and so leaves out what each gains by relaxing."]}}